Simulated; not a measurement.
{"material": "amorphous SiO₂/largely crystalline HfO₂ with an oxide layer of 75% Ta and 25% Sr", "family": "dipole layers between amorphous silica and largely crystalline hafnia", "design": {"dopant": "Ta", "codopant": "Sr", "share": 25}, "added_cations_1e14_per_cm2": {"Sr": 1.81, "Ta": 5.44}, "method": "Learned potentials made this structure. NEP89 quenched the two films, and PET-MAD relaxed them, and then, with every mass set to 25 u, melted the middle of the stack at 5000 K, held it at 3200 K for 4.5 ps, cooled it to 1400 K in 9 ps and then to 100 K, and relaxed it. r²SCAN at 500 eV (PAW, Γ point, dipole correction) then relaxed it for up to 12 steps, towards 0.12 eV/Å. Atoms tagged 0 stayed where the potentials put them, and those tagged 2 moved as one body. The undoped stacks' and crystalline oxides' values were calculated beforehand in the DFT code, with the same PAW files. A threshold shift is the vacuum step of a blank, which is the same stack with a layer of HfO₂, less this stack's.", "check_against_measurements": "This method missed its check: for six elements, differences between mean shifts were 0.32 V off, where 0.25 was allowed and predicting no change gives 0.44. That supports a large change's direction, and not its size. The other quantities are unchecked. Measured with Sr alone, in other stacks: the most negative of five caps of unknown dose (Kirsch et al., Applied Physics Letters, 2008), whose shifts were 0.25 to 0.6 V in size (Sivasubramani et al., VLSI Symposium 2007).", "limits": "There is no silicon channel, gate metal or fixed charge, and the layer was put at the interface by hand. The potentials have no explicit long-range electrostatics. PET-MAD's energies favour large dipoles more than r²SCAN's do, so it probably exaggerates differences between layers. The slab's free faces can set its gap. The melt's height is fixed by an assumed volume for each oxide, which the added thickness mostly repeats.", "note": "This is one small glass. Its step scatters from glass to glass by 0.6 to 1.2 V, depending on the layer, so only the mean of many is a prediction. A state's shares are as the DFT code divides it among the atoms, and another division would give other shares.", "zero_of_the_shifts": "The blank only adds HfO₂ to HfO₂, which should shift nothing, yet its vacuum step lies 0.26 ± 0.05 V from that of the stack with no layer, for an unknown cause. So the zero of these shifts is unsure by about that much, and those from the blank were mostly more negative than the measured ones.", "threshold_shift_of_all_cells_V": {"mean": -0.465, "standard_error": 0.065, "cells": 127, "mean_from_the_stack_with_no_layer": -0.205}, "r2SCAN": {"vacuum_step_hafnia_less_silica_eV": -1.08, "slab_gap_eV": 3.866, "highest_filled_state_shares": {"Si": 0.04, "O": 0.94, "Hf": 0.0, "Ta": 0.0, "Sr": 0.02}, "lowest_empty_state_shares": {"Si": 0.0, "O": 0.34, "Hf": 0.07, "Ta": 0.58, "Sr": 0.01}, "threshold_shift_V": -0.52, "largest_force_left_eV_per_angstrom": 0.1, "dopants": {"Sr": {"effective_coordination_number": 3.89, "oxygen_bond_angstrom": 2.449, "share_of_its_oxygens_on_Si": 0.44, "share_of_its_oxygens_on_Hf": 0.44}, "Ta": {"effective_coordination_number": 4.53, "oxygen_bond_angstrom": 1.909, "share_of_its_oxygens_on_Si": 0.31, "share_of_its_oxygens_on_Hf": 0.5}}, "Si_O_Si_bridges": 40, "oxygens_on_one_Si": 16, "O_O_bonds": 0}, "structure_from_the_learned_potentials": {"cell_angstrom": [10.5, 10.5, 30.0], "elements": "Si Si Si Si O Si O O O O O O O O Si O Si O O O O Si Si O Si O Si Si O Si O Si O O Si O O Si Si O Si O O O Si O Si O O O O O O O O Si O O O Si O O O O O O Si O O O Si O O O O Hf Hf Hf O O Hf O Hf O Hf O O Hf O O Hf Hf O O Hf Hf O O Hf Hf O O O O Hf O O Hf O Hf O O Hf O O O O O O O Hf O O O O Hf Hf O O O O O Hf Hf O O O O O O O O Hf Hf O O O Ta Ta O Ta O O O O O Ta O O Sr O O Sr O O Ta O Ta O", "tags": "1011010101001010100110011001000000101001000111001101111100101101010111101222222221111221111221211111112211122121212122121112112122111222121222221111111111111111111111111", "positions_angstrom": [[3.733, 8.977, 15.486], [0.029, 0.477, 6.436], [4.29, 1.136, 11.155], [1.392, 0.965, 10.082], [0.359, 4.674, 5.796], [8.958, 1.616, 10.65], [9.82, 3.483, 7.819], [8.161, 1.687, 12.064], [0.684, 6.24, 8.006], [9.633, 1.246, 16.602], [0.181, 1.954, 5.784], [3.672, 9.9, 8.088], [0.145, 7.409, 10.296], [10.15, 7.222, 5.807], [4.455, 3.907, 9.713], [7.643, 7.976, 5.885], [10.374, 6.049, 9.388], [6.54, 6.491, 7.683], [8.519, 3.264, 5.516], [4.739, 10.286, 10.382], [1.211, 8.87, 12.255], [5.299, 6.483, 8.695], [2.772, 0.63, 7.486], [1.794, 3.736, 12.426], [10.445, 0.412, 17.683], [7.267, 3.893, 7.738], [9.726, 9.904, 8.957], [1.838, 4.829, 11.222], [4.418, 3.445, 8.187], [9.18, 8.419, 6.312], [9.658, 9.838, 5.636], [4.358, 3.107, 6.617], [4.987, 6.878, 5.605], [2.139, 1.494, 8.714], [7.804, 4.357, 15.601], [1.559, 10.446, 6.644], [5.078, 8.507, 14.692], [0.732, 6.16, 6.376], [6.57, 6.749, 6.095], [5.189, 7.969, 9.326], [3.713, 6.039, 6.267], [9.44, 8.628, 7.931], [3.912, 6.239, 7.871], [4.82, 2.536, 10.502], [4.068, 9.126, 9.479], [2.019, 6.378, 11.742], [8.556, 4.02, 8.693], [9.779, 0.637, 7.88], [5.057, 1.094, 12.58], [9.122, 5.236, 15.153], [2.232, 6.563, 5.874], [0.107, 1.778, 10.68], [5.418, 5.244, 9.767], [0.131, 3.073, 14.787], [8.385, 2.94, 9.885], [1.185, 9.714, 13.703], [7.074, 5.351, 5.445], [8.817, 5.601, 9.016], [6.008, 3.651, 13.001], [9.993, 3.36, 6.207], [3.079, 2.087, 15.18], [2.635, 1.038, 11.15], [3.708, 4.437, 5.919], [0.715, 9.993, 9.678], [3.584, 1.677, 6.528], [0.459, 4.853, 10.34], [7.146, 3.866, 6.113], [3.014, 4.402, 10.23], [2.78, 8.382, 10.157], [8.69, 0.078, 10.043], [1.574, 7.83, 11.083], [5.812, 2.971, 5.883], [9.617, 3.216, 20.059], [0.626, 6.654, 24.502], [7.63, 6.654, 24.495], [4.13, 0.035, 23.025], [5.879, 2.7, 24.125], [7.629, 0.037, 23.026], [5.879, 4.17, 22.732], [9.381, 6.699, 22.54], [9.378, 2.699, 24.132], [6.679, 0.783, 14.793], [4.151, 9.192, 18.31], [9.389, 5.413, 18.936], [9.463, 1.225, 20.294], [5.88, 6.698, 22.54], [9.38, 4.17, 22.741], [7.448, 6.757, 17.197], [4.457, 7.846, 19.899], [4.052, 5.599, 20.899], [7.542, 9.422, 18.767], [7.63, 5.285, 23.022], [7.625, 3.847, 24.552], [0.603, 5.468, 20.954], [0.629, 5.287, 23.028], [7.659, 1.609, 16.576], [0.612, 3.943, 17.475], [7.441, 7.904, 20.243], [7.751, 3.9, 19.195], [2.279, 1.25, 20.238], [1.967, 3.195, 20.134], [0.37, 7.797, 20.058], [2.376, 1.45, 22.543], [2.378, 9.423, 22.741], [0.666, 7.904, 17.991], [0.657, 0.302, 20.973], [7.807, 1.768, 18.817], [0.627, 0.037, 23.028], [5.881, 1.447, 22.542], [5.839, 6.44, 20.381], [2.375, 6.701, 22.544], [6.129, 8.07, 17.749], [4.129, 5.286, 23.024], [6.075, 3.2, 20.079], [4.131, 6.652, 24.498], [3.442, 7.904, 16.693], [9.378, 9.422, 22.736], [4.13, 3.845, 24.551], [4.1, 0.569, 20.93], [5.88, 9.419, 22.735], [5.951, 1.307, 20.397], [7.686, 0.246, 20.868], [7.648, 5.336, 20.919], [0.628, 1.405, 24.503], [6.469, 5.543, 18.622], [9.188, 6.813, 20.382], [2.379, 2.699, 24.128], [2.354, 8.656, 19.062], [7.628, 9.096, 24.553], [0.626, 9.097, 24.553], [0.615, 6.613, 16.404], [5.689, 2.137, 16.97], [2.517, 7.006, 20.378], [2.378, 7.95, 24.129], [4.13, 9.094, 24.552], [0.629, 3.847, 24.555], [4.205, 10.247, 16.395], [7.629, 1.404, 24.502], [9.426, 10.218, 18.846], [4.128, 1.403, 24.497], [2.379, 4.172, 22.739], [9.378, 1.45, 22.546], [5.879, 7.948, 24.125], [9.378, 7.948, 24.126], [7.689, 2.94, 14.836], [1.865, 5.946, 18.795], [3.314, 0.775, 18.487], [0.701, 4.346, 19.391], [6.654, 2.045, 13.207], [1.302, 0.858, 13.477], [3.885, 1.859, 16.946], [5.751, 10.304, 19.023], [2.112, 4.637, 15.01], [8.09, 3.764, 17.123], [3.42, 3.483, 17.541], [6.582, 5.389, 15.797], [6.804, 9.304, 14.921], [7.465, 10.091, 16.812], [0.8, 9.674, 17.13], [4.066, 5.462, 16.415], [7.814, 7.792, 15.519], [8.969, 7.791, 18.124], [9.246, 7.514, 13.605], [0.676, 1.401, 18.751], [2.569, 9.27, 14.447], [1.7, 2.633, 13.997], [10.367, 9.282, 14.418], [0.47, 4.813, 15.869], [7.507, 9.126, 13.3]]}, "structure_after_r2SCAN": {"cell_angstrom": [10.5, 10.5, 30.0], "elements": "Si Si Si Si O Si O O O O O O O O Si O Si O O O O Si Si O Si O Si Si O Si O Si O O Si O O Si Si O Si O O O Si O Si O O O O O O O O Si O O O Si O O O O O O Si O O O Si O O O O Hf Hf Hf O O Hf O Hf O Hf O O Hf O O Hf Hf O O Hf Hf O O Hf Hf O O O O Hf O O Hf O Hf O O Hf O O O O O O O Hf O O O O Hf Hf O O O O O Hf Hf O O O O O O O O Hf Hf O O O Ta Ta O Ta O O O O O Ta O O Sr O O Sr O O Ta O Ta O", "tags": "1011010101001010100110011001000000101001000111001101111100101101010111101222222221111221111221211111112211122121212122121112112122111222121222221111111111111111111111111", "positions_angstrom": [[3.322, 8.933, 15.501], [0.029, 0.477, 6.436], [4.227, 1.138, 11.153], [1.366, 0.976, 10.076], [0.359, 4.674, 5.796], [8.933, 1.598, 10.641], [9.82, 3.483, 7.819], [8.154, 1.606, 12.068], [0.684, 6.24, 8.006], [9.12, 1.212, 16.618], [0.181, 1.954, 5.784], [3.672, 9.9, 8.088], [0.131, 7.416, 10.268], [10.15, 7.222, 5.807], [4.444, 3.902, 9.717], [7.643, 7.976, 5.885], [10.372, 6.052, 9.383], [6.54, 6.491, 7.683], [8.519, 3.264, 5.516], [4.665, 10.261, 10.423], [1.259, 8.953, 12.156], [5.299, 6.483, 8.695], [2.772, 0.63, 7.486], [1.676, 3.761, 12.45], [9.903, 0.348, 17.7], [7.267, 3.893, 7.738], [9.726, 9.904, 8.957], [1.811, 4.836, 11.236], [4.418, 3.445, 8.187], [9.18, 8.419, 6.312], [9.658, 9.838, 5.636], [4.358, 3.107, 6.617], [4.987, 6.878, 5.605], [2.139, 1.494, 8.714], [7.303, 4.334, 15.669], [1.559, 10.446, 6.644], [4.636, 8.512, 14.643], [0.732, 6.16, 6.376], [6.57, 6.749, 6.095], [5.193, 7.973, 9.322], [3.713, 6.039, 6.267], [9.44, 8.628, 7.931], [3.912, 6.239, 7.871], [4.784, 2.498, 10.451], [4.044, 9.107, 9.478], [1.99, 6.386, 11.743], [8.556, 4.02, 8.693], [9.779, 0.637, 7.88], [4.971, 1.143, 12.587], [8.626, 5.196, 15.243], [2.232, 6.563, 5.874], [0.074, 1.786, 10.655], [5.412, 5.24, 9.765], [-0.312, 3.117, 14.63], [8.367, 2.938, 9.889], [0.868, 9.696, 13.585], [7.074, 5.351, 5.445], [8.817, 5.601, 9.016], [6.155, 3.651, 12.655], [9.993, 3.36, 6.207], [2.61, 2.008, 15.209], [2.577, 1.071, 11.171], [3.708, 4.437, 5.919], [0.713, 10.001, 9.662], [3.584, 1.677, 6.528], [0.455, 4.849, 10.32], [7.146, 3.866, 6.113], [3.015, 4.387, 10.282], [2.757, 8.326, 10.095], [8.671, 0.066, 10.023], [1.554, 7.83, 11.062], [5.812, 2.971, 5.883], [9.063, 3.147, 20.075], [0.063, 6.588, 24.528], [7.066, 6.588, 24.521], [3.566, -0.031, 23.05], [5.315, 2.634, 24.151], [7.065, -0.029, 23.052], [5.315, 4.104, 22.758], [8.818, 6.633, 22.565], [8.814, 2.634, 24.157], [6.438, 0.731, 14.77], [3.63, 9.116, 18.33], [8.833, 5.352, 18.95], [8.905, 1.167, 20.328], [5.317, 6.632, 22.565], [8.816, 4.105, 22.767], [6.937, 6.72, 17.235], [3.905, 7.78, 19.928], [3.499, 5.537, 20.923], [6.992, 9.374, 18.824], [7.066, 5.219, 23.048], [7.061, 3.782, 24.578], [0.028, 5.383, 20.972], [0.066, 5.221, 23.053], [7.145, 1.55, 16.609], [0.054, 3.856, 17.486], [6.9, 7.828, 20.285], [7.182, 3.839, 19.231], [1.722, 1.177, 20.246], [1.404, 3.121, 20.176], [-0.154, 7.714, 20.096], [1.812, 1.385, 22.568], [1.814, 9.357, 22.767], [0.11, 7.833, 18.01], [0.099, 0.241, 20.995], [7.255, 1.711, 18.87], [0.063, -0.028, 23.054], [5.317, 1.382, 22.568], [5.289, 6.381, 20.41], [1.812, 6.636, 22.57], [5.616, 8.015, 17.807], [3.565, 5.22, 23.049], [5.514, 3.141, 20.113], [3.567, 6.586, 24.523], [3.026, 7.842, 16.683], [8.814, 9.356, 22.762], [3.566, 3.779, 24.576], [3.537, 0.495, 20.946], [5.316, 9.354, 22.761], [5.393, 1.247, 20.433], [7.13, 0.178, 20.894], [7.096, 5.263, 20.94], [0.065, 1.339, 24.528], [5.891, 5.484, 18.638], [8.653, 6.737, 20.413], [1.815, 2.633, 24.154], [1.81, 8.542, 19.021], [7.064, 9.03, 24.578], [0.062, 9.031, 24.579], [0.136, 6.535, 16.43], [5.172, 2.104, 16.959], [1.964, 6.935, 20.401], [1.814, 7.884, 24.155], [3.566, 9.028, 24.577], [0.066, 3.782, 24.581], [3.808, 10.183, 16.432], [7.066, 1.339, 24.527], [8.883, 10.172, 18.868], [3.564, 1.337, 24.522], [1.815, 4.106, 22.764], [8.815, 1.385, 22.571], [5.316, 7.882, 24.151], [8.814, 7.883, 24.151], [7.211, 2.936, 14.881], [1.346, 5.835, 18.83], [2.753, 0.643, 18.489], [0.147, 4.262, 19.411], [6.614, 2.046, 13.133], [0.929, 0.861, 13.412], [3.377, 1.753, 16.974], [5.206, 10.256, 19.057], [1.697, 4.545, 15.125], [7.536, 3.704, 17.173], [2.845, 3.324, 17.652], [6.07, 5.353, 15.837], [6.365, 9.278, 14.916], [6.945, 10.04, 16.871], [0.197, 9.582, 17.114], [3.567, 5.374, 16.721], [7.356, 7.767, 15.582], [8.447, 7.732, 18.186], [8.702, 7.368, 13.622], [0.15, 1.327, 18.762], [2.12, 9.308, 14.548], [1.322, 2.634, 13.969], [9.993, 9.145, 14.077], [0.004, 4.734, 15.886], [7.068, 9.033, 13.304]]}, "run_times": ["melt and quench of 2 cells with the learned potential PET-MAD, 64 runs (169 atoms): 2,132 to 3,980 s each on 4 vCPUs (AMD EPYC, Intel Xeon).", "r²SCAN relaxation, 128 runs (169 atoms): 130 to 752 s each on 16 vCPUs (AMD EPYC, Intel Xeon).", "HSE06 single point, 4 runs (169 atoms): 419 to 652 s each on 16 vCPUs (AMD EPYC)."]}